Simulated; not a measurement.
{"formula": "BaFe(BO3)2", "space_group": "P-1", "property": "refractive index and optical absorption", "method": {"name": "r²SCAN+U by independent particles, moved to HSE06's gap, without excitons, local fields, phonons or spin–orbit coupling", "program": "dft", "known_error": "We have no test on magnets, and in our tests on 54 other crystals with direct gaps over 1.2 eV, it missed the refractive index measured below the gap by 3% on average."}, "notes": ["HSE06 can hold up moments and open a false gap in a compound that is really a metal, as many with one d electron or a mixed valence are.", "The onsets share the error of HSE06's gap. In our tests on 44 magnetic insulators of 3d metals, HSE06 missed the measured gap, mostly an edge of absorption, by 0.7 eV on average, and was usually too wide.", "The remaining notes are on the crystal's structure and ground state.", "In our tests on oxides, the gap in r²SCAN with a U missed measured ones by 0.5 eV on average, and was about as often too wide as too narrow.", "r²SCAN+U can choose the wrong magnetic order, or give one to a crystal that really has none."], "caution": "Some of these results are doubtful; see the notes after them.", "values": {"refractive_index_at_long_wavelengths": 2.4, "electronic_permittivity": 5.95, "refractive_index_at_589_nm": 1.76, "refractive_index_at_589_nm_by_polarisation": {"at 29° from a": 1.81, "at 20° from c": 1.59, "at 61° from b": 1.92}, "birefringence_at_long_wavelengths": 1.045, "birefringence_at_589_nm": 0.336, "abbe_number": null, "onset_of_direct_absorption_at_1_per_μm_eV": 1.45, "onset_above_band_gap_eV": 0.13, "onset_of_direct_absorption_at_10_per_μm_eV": 1.7, "direct_absorption_at_589_nm_per_μm": 37, "efficiency_of_an_ideal_solar_cell_0.5_μm_thick_by_direct_absorption_percent": 28.8}, "structure": {"cell": {"a": 4.835, "b": 4.971, "c": 6.354, "alpha": 91.69, "beta": 111.01, "gamma": 118.51}, "sites": [["Ba", "1a", 0, 0, 0], ["Fe", "1g", 0, 0.5, 0.5], ["B", "2i", 0.4562, 0.2353, 0.6834], ["O", "2i", 0.227, 0.3185, 0.6993], ["O", "2i", 0.2356, 0.5265, 0.3121], ["O", "2i", 0.3978, 0.9462, 0.7082]], "relaxed_in": "r²SCAN+U (U = 2.5 eV on Fe)", "starting_structure": "a calculated one from the Alexandria database"}, "ground_state": {"method": "r²SCAN+U", "program": "dft", "energy_above_hull_meV_per_atom": 85, "magnetic_order": "antiferromagnetic", "kind_of_order_is_decided_in_this_method": false}, "notes_on_the_results": {"notes": ["Every transition is moved up by 0.92 eV, which makes the least direct gap 1.44 eV, as in HSE06. The band gap in HSE06 is 1.32 eV, and without phonons nothing is absorbed between the two.", "The transition across r²SCAN+U's least direct gap is weak: its Kane energy 2|p|²/m is 0.02 eV, as a mean over polarisations. No transition at that point up to 3.0 eV higher has a mean Kane energy of 1 eV.", "Some polarisation reaches 1 per μm at 1.44 eV, and at 1.55 eV all of them do, a spread of 0.11 eV. The first polarisation lies at 35° from b and the last at 45° from a, 90° apart.", "Up to 8 eV, the mean ε₂, smoothed, has 5 peaks, of which the lowest in energy and the most prominent are 10 at 1.9 eV, 3.9 at 2.5 eV, 3.0 at 3.8 eV and 2.8 at 4.9 eV.", "Light of 589 nm lies above the direct gap, so the index there is the real part of a complex one, which we haven't tested and which can change fast with the wavelength. The mean index doesn't rise from 656 nm to 486, where it is 2.86 and 1.98, so it has no Abbe number.", "The mean indices, the absorption, its onsets and the efficiency are from n and k averaged over the three principal polarisations, whose permittivities are the eigenvalues of the complex tensor. The electronic permittivity is the mean of those eigenvalues in the static limit, and so needn't be the mean index squared. At 589 nm the three polarisations have indices of 1.54, 1.86 and 1.87, and coefficients 4πk/λ of 24, 2.3 and 84 per μm. The principal polarisations aren't all linear here, so their indices differ from those of linear ones, which give the birefringence. The onsets that are given for single polarisations are for linear ones, which needn't be these. Where the polarisations differ much, a real film or powder can be far from their mean, depending on its grains' size and orientation. Strong transitions at lower photon energies push at least one polarisation's ε₁ near or below zero there. Local fields and those transitions' lifetimes would move and weaken that resonance, so the values at this wavelength are only rough.", "Sunlight (AM1.5G) offers 35.4 mA/cm² above the band gap of 1.32 eV, of which a film 500 nm thick on a mirror, with no reflection at its front, absorbs 30.6 by direct transitions. With only the radiative loss of a perfect absorber with that gap, a film's efficiency would be 28.8%. That is as uncertain as the absorption near the edge.", "The shift exceeds the gap that it corrects, so the strength of the absorption near the edge is uncertain. Where that absorption is strong, the index is uncertain too, even at long wavelengths. In a magnet one shift for all transitions is crude, and those within an ion's own shell, which colour many such crystals, are missing.", "The remaining notes are on the crystal's structure and ground state.", "The crystal's relaxation began in space group R-3 with 10 atoms in the primitive cell, and didn't keep that symmetry.", "The magnetic order is undecided, since the states that were compared may fill their orbitals differently.", "Against the structure on which the magnetic orders were first compared, the lowest one's relaxation strains the crystal by up to 3.3% and shifts atoms by up to 0.12 Å."]}, "run_times": {"this_property": ["HSE06 single point with band energies (20 atoms, 36 k-points, bands at 6 k-points, spin-polarised): 60 s on 16 vCPUs (AMD EPYC).", "r²SCAN+U single point with independent-particle optics, 2 runs (20 atoms, 200 k-points, spin-polarised): 63 s (1 k-point for the optics, 46 empty bands) and 29 min (75 empty bands) on 16 vCPUs (AMD EPYC).", "Together these used 8.3 vCPU-hours."]}}